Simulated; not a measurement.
{"formula": "PbCuF4", "space_group": "I4/mcm", "property": "magnetic ground state among collinear orders", "method": {"name": "r²SCAN", "program": "dft", "known_error": "On insulators without a U in our tests, it told rightly whether a magnet has a net moment or is an antiferromagnet in 124 of 135, missed measured ordered moments by 0.4 μB on average, and gave an order to 9 of 22 that really have none. Its competing phases and elements may have used any of our builds. Put on one zero, their energies agreed within 0.13 meV per atom in nine of ten, but about one magnetic run in fifty ended in another state."}, "notes": ["The moments are spins alone, and a site's is that within a sphere whose radius is about 0.4 of its atom's shortest bond.", "The values with spin–orbit coupling rest on a further run, with no atom moved and the spins started along c. All the others leave it out."], "caution": "Some of these results are doubtful; see the notes after them.", "values": {"magnetic_order": "antiferromagnetic", "kind_of_order_is_decided_in_this_method": true, "net_moment_μB_per_formula_unit": 0.0, "site_moments_μB": {"Cu": [0.75, -0.75], "F": [0.06, -0.06]}, "with_spin_orbit": {"sizes_of_spin_moments_μB": {"Cu": 0.75}}, "without_it_on_the_same_k_points": {"sizes_of_spin_moments_μB": {"Cu": 0.75}}, "list_of_orders": [{"order": "the ground state's order (spins opposed in half of the Cu–Cu pairs at 4.05 Å and none at 5.39 Å)", "energy_meV_per_magnetic_atom": -1.6}, {"order": "spins opposed in none of the Cu–Cu pairs at 4.05 Å and all at 5.39 Å", "energy_meV_per_magnetic_atom": -1.6}, {"order": "spins opposed in half of the Cu–Cu pairs at 4.05 Å and all at 5.39 Å", "energy_meV_per_magnetic_atom": -1.3}, {"order": "spins opposed in all of the Cu–Cu pairs at 4.05 Å and none at 5.39 Å", "energy_meV_per_magnetic_atom": -1.2}, {"order": "parallel spins", "energy_meV_per_magnetic_atom": 0}]}, "structure": {"cell": {"a": 5.721, "c": 10.778}, "sites": [["Pb", "4a", 0, 0, 0.25], ["Cu", "4d", 0, 0.5, 0], ["F", "16l", 0.1681, 0.6681, 0.1218]], "relaxed_in": "r²SCAN", "starting_structure": "a calculated one, made by putting other elements into a structure from the Materials Project or the Crystallography Open Database and relaxing it with the learned potential PET-OMat"}, "ground_state": {"method": "r²SCAN", "program": "dft", "energy_above_hull_meV_per_atom": 2}, "notes_on_the_results": {"notes": ["By their coarse meshes of k-points, the list's energies can be several meV off.", "Spins are opposed in half of the Cu–Cu pairs at 4.05 Å and in none at 5.39 Å. The spins form alternating (110) layers, 4.0 Å apart.", "This is the lowest state found from eight collinear starts. The list's distances and energies, per Cu, are from rougher runs with fewer k-points, on the structure relaxed from parallel spins. With the full k-points, and relaxed only where that promised a gain, this state lies 1.6 meV per Cu below parallel spins. Relaxing this order promised next to no gain, so its structure is the one to which the parallel start relaxed. The list leaves out further states, from −1.1 up.", "Without a U, the gap in r²SCAN of a compound with moments on an open d shell can be several times too narrow."]}}